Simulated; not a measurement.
{"formula": "Y5SiS5", "space_group": "C2/m", "property": "Bader charges", "method": {"name": "r²SCAN, with Bader's analysis of the density", "program": "our DFT code", "known_error": "In our tests on over 100 crystals, our DFT code's and VASP's mean charges of an element differed by 0.01 e in the median, and by about 0.3 e at most, in perchlorates, where our DFT code's match a calculation with all the electrons."}, "notes": ["Sites are numbered by element in the order of the structure's list, and are given only where an element's atoms differ by 0.05 e or more.", "A Bader charge is not an oxidation state: in a salt it's usually smaller, and in an alloy it also counts how the atoms share the space.", "Our own script averages the atoms' charges, and gives any maximum of the density on a bond between two like atoms of a non-metal or metalloid to those atoms.", "Electrons between the atoms, as in an electride, count as an atom's unless the density has a maximum there."], "structure": {"cell": {"a": 12.565, "b": 5.574, "c": 7.925, "beta": 108.39}, "sites": [["Y", "2a", 0, 0, 0], ["Y", "4i", 0.3356, 0, 0.6643], ["Y", "4i", 0.3401, 0, 0.1753], ["Si", "2b", 0, 0.5, 0], ["S", "2d", 0, 0.5, 0.5], ["S", "4i", 0.1722, 0, 0.333], ["S", "4i", 0.173, 0, 0.8418]], "relaxed_in": "r²SCAN", "starting_structure": "a calculated one from the Alexandria database"}, "values": {"mean_charges_e": {"Y": 1.87, "Si": -2.1, "S": -1.45}, "charges_of_unlike_sites_e": {"Y1": 1.8, "Y2": 1.89, "Y3": 1.9, "S1": -1.4, "S2": -1.47, "S3": -1.46}, "mean_basin_volumes_Å3": {"Y": 15.1, "Si": 32.6, "S": 30.9}}, "ground_state": {"method": "r²SCAN", "program": "our DFT code", "energy_above_hull_meV_per_atom": 0, "magnetic_order": "none"}, "run_times": {"this_property": ["Our DFT code, r²SCAN single point with Bader charges (11 atoms, 405 k-points): 13 s on 16 vCPUs (AMD EPYC)."]}}